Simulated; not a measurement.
{"formula": "Ti6AuZn", "space_group": "Pm-3", "property": "magnetic ground state among collinear orders", "method": {"name": "r²SCAN", "program": "dft", "known_error": "On metals with no moment on V to Ni or in an f shell in our tests, it told rightly whether a magnet has a net moment or is an antiferromagnet in 4 of 7, gave moments to 7 of 18 that have no magnetic order, and made weak magnets' moments several times too large. Its competing phases and elements may have used one too. Put on one zero, their energies agreed within 0.13 meV per atom in nine of ten, but about one magnetic run in fifty ended in another state."}, "notes": ["The moments are spins alone, and a site's is that within a sphere whose radius is about 0.4 of its atom's shortest bond.", "The values with spin–orbit coupling rest on a further run, with no atom moved and the spins started along c. All the others leave it out."], "caution": "Some of these results are doubtful; see the notes after them.", "structure": {"cell": {"a": 5.07}, "sites": [["Ti", "6f", 0.2502, 0, 0.5], ["Au", "1a", 0, 0, 0], ["Zn", "1b", 0.5, 0.5, 0.5]], "relaxed_in": "r²SCAN", "starting_structure": "a calculated one from the Open Quantum Materials Database"}, "values": {"magnetic_order": "antiferromagnetic", "kind_of_order_is_decided_in_this_method": true, "net_moment_μB_per_formula_unit": 0.0, "site_moments_μB": {"Ti": [0.38, -0.38, 0.32, -0.32, 0.0]}, "with_spin_orbit": {"sizes_of_spin_moments_μB": {"Ti": {"from": 0.0, "to": 0.41}}}, "without_it_on_the_same_k_points": {"sizes_of_spin_moments_μB": {"Ti": {"from": 0.0, "to": 0.41}}}, "list_of_orders": [{"order": "the ground state's order (spins opposed in half of the Ti–Ti pairs at 2.53 Å and all at 3.10 Å)", "energy_meV_per_magnetic_atom": -5.6}, {"order": "spins opposed in half of the Ti–Ti pairs at 2.53 Å and half at 3.10 Å", "energy_meV_per_magnetic_atom": -0.5}, {"order": "parallel spins (no moment on Ti)", "energy_meV_per_magnetic_atom": 0}, {"order": "no moments", "energy_meV_per_magnetic_atom": 0.5}]}, "ground_state": {"method": "r²SCAN", "program": "dft", "energy_above_hull_meV_per_atom": 10}, "notes_on_the_results": {"notes": ["By their coarse meshes of k-points, the list's energies can be several meV off.", "Spins are opposed in half of the Ti–Ti pairs at 2.53 Å and in all at 3.10 Å. DFT often gives a metal weak moments that the real one lacks, so this one's may not be real.", "This is the lowest state found from ten collinear starts. The list's distances and energies, per magnetic atom, are from rougher runs with fewer k-points, on the structure relaxed from parallel spins. With the two compared states relaxed and with the full k-points, this state lies 6.0 meV per magnetic atom below parallel spins. The atoms that count as magnetic here are 2/3 of the Ti."]}}